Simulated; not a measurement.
{"reaction": "ZrBr4 + H2S → ZrBr3(SH) + HBr", "what": "Exchange of Br in zirconium tetrabromide with H2S, in the gas", "ligands": {"SH": "sulfanyl"}, "about": "Each species is calculated as one uncharged molecule in vacuum, in its lowest form found, whatever its form in a real solid, liquid or vapour. Molecules are chosen to fill series, and some have never been made.", "series": ["Exchange of Br in MBr4 with H2S, in the gas", "Exchange of X in ZrX4 with H2S, in the gas", "Exchange of Br in ZrBr4 with a co-reactant, in the gas"], "method": {"program": "The DFT code, in Gaussian basis sets, with all electrons and scalar relativity (X2C).", "structures": "Shapes, conformers and spins were searched with the learned potential OrbMol-v2. The lowest few of each spin were then relaxed in PBE0-D3(BJ), which also gave the harmonic vibrations. That used x2c-TZVPPall on C and H, and the energies' basis on other atoms.", "energies": "Single points on those structures, each with a search for lower electronic states, in x2c-TZVPPall (quadruple zeta from K on) with added diffuse functions, and with no counterpoise correction. Open shells are unrestricted, and so is a singlet where that lowers it. Each species has the spin that is lowest in ωB97M-V, which is the main method. ωB97M(2) is a double hybrid.", "CCSD(T)": "On restricted Hartree–Fock orbitals, in x2c-TZVPPall, plus MP2's change on going to x2c-QZVPPall with added diffuse functions. Hf to Hg instead have cc-pwCVTZ-PP and cc-pwCVQZ-PP, with core potentials. The valence is correlated, with any shells just under it, and the rest is frozen. It isn't extrapolated to a complete basis.", "thermal_terms": "An ideal gas at 1 bar, of rigid rotors with PBE0-D3(BJ)'s unscaled harmonic vibrations. The entropy of modes under about 100 cm⁻¹ is damped by Grimme's formula. Only one conformer counts, so entropies and free energies of floppy molecules are rough. All the methods share these terms, and the spin–orbit shift.", "charges_and_bond_orders": "Intrinsic charges and spin populations come from the DFT code's own form of intrinsic atomic orbitals, and bond orders are Wiberg–Mayer indices in similar orbitals.", "spin_orbit_coupling": "Its shift is that of self-consistent two-component PBE0, in a triple-zeta basis with spin–orbit core potentials on heavy atoms. A light degenerate radical has its first-order lowering instead, and a free F, Cl or Br atom has its hydride's shift plus that lowering (an atom's from the DFT code's built-in PBE atom)."}, "check_against_measurements": "This reaction counts as unchecked, as the check had too few cases like it. On 30 measured exchange enthalpies (nearly all the mean, per ligand, of replacing all of a centre's halides, methyls or hydrides with HF or water), ωB97M-V is off by a mean of 5 kJ/mol (11%), and passes the marks that were set beforehand.", "check_of_the_search": "Of 139 random reactions that were searched again, with 2.5 times the effort and other random starts, 0 of 263 species and 2 of 32 saddles came out over 4 kJ/mol lower. The largest fall in a barrier was 41 kJ/mol (13%). The reaction enthalpies moved by a mean of 0.1 kJ/mol (0.04%). That leaves out 1 whose repeat hadn't ended.", "products_less_reactants": {"enthalpy_at_298_K_kJ_per_mol": {"ωB97M-V": 64.7, "PBE0-D3(BJ)": 62.9, "r²SCAN-D4": 64.2, "ωB97M(2)": 67.5, "CCSD(T)": 65.5}, "agreement": "The 5 values agree on its sign. They span 5 kJ/mol, or 7% of ωB97M-V's.", "its_parts_kJ_per_mol": {"ωB97M-V electronic energy": 67.7, "spin–orbit shift": 0.1, "PBE0-D3(BJ) zero-point energy": -3.9, "heating to 298 K": 0.8}, "PBE0-D3(BJ)_entropy_at_298_K_J_per_mol_K": 23, "ωB97M-V_Gibbs_energy_at_1_bar_kJ_per_mol": {"298 K": 58, "500 K": 53, "700 K": 47}, "D3(BJ)_dispersion's_part_of_PBE0's_value_kJ_per_mol": -1.1}, "barrier": {"path": "One step, in the reactant's spin, in which one molecule of the co-reactant binds to the centre, and passes a hydrogen to the leaving ligand's donor atom. No other mechanism was searched, and one may be faster. Any complex of the two reactants isn't calculated here. Where a Lewis acid meets a base such as NH3 or H2O, the barrier from their complex can be higher by 100 kJ/mol or more.", "search": "It's the lowest found in 16 tries with the learned potential OrbMol-v2, refined in PBE0-D3(BJ). It was followed downhill to both sides in PBE0-D3(BJ) too.", "check_against_measurements": "This kind of step is unchecked, as the check had no such case. A check on 9 measured activation energies (of β-hydride elimination from alkyls of B, Al and Ga, and of the decay of SiH4, Si2H6 and GeH4) missed its marks, as only 5 gave a saddle in PBE0. With ωB97M-V added for such saddles, 9 of the same cases give one, and ωB97M-V is off by a mean of 10 kJ/mol (6.3%), and most on Si2H6, whose saddle lies under its products. Its changes between like molecules are 83% off, and too few are clear for a verdict.", "from_the_separate_reactants_to_the_saddle_without_tunnelling": {"enthalpy_at_298_K_kJ_per_mol": {"ωB97M-V": 68.0, "PBE0-D3(BJ)": 52.4, "r²SCAN-D4": 54.5, "ωB97M(2)": 70.9, "CCSD(T)": 68.2}, "agreement": "The 5 values agree on its sign. They span 18 kJ/mol, or 27% of ωB97M-V's.", "its_parts_kJ_per_mol": {"ωB97M-V electronic energy": 73.0, "spin–orbit shift": 0.1, "PBE0-D3(BJ) zero-point energy": -2.2, "heating to 298 K": -2.9}, "PBE0-D3(BJ)_entropy_at_298_K_J_per_mol_K": -131, "ωB97M-V_Gibbs_energy_at_1_bar_kJ_per_mol": {"298 K": 107, "500 K": 134, "700 K": 161}, "D3(BJ)_dispersion's_part_of_PBE0's_value_kJ_per_mol": -14.9}, "saddle_in_PBE0-D3(BJ)": {"imaginary_wavenumber_cm⁻¹": 84, "breaking": [{"bond": "S–H", "length_Å": 1.937, "order": 0.24}, {"bond": "Zr–Br", "length_Å": 3.059, "order": 0.25}], "forming": [{"bond": "Br–H", "length_Å": 1.524, "order": 0.69}, {"bond": "Zr–S", "length_Å": 2.525, "order": 0.8}], "moving_hydrogen's_intrinsic_charge_e": 0.15, "centre's_intrinsic_charge_e": 1.09, "atoms_Å": "Zr 0.000 0.000 0.000; Br -0.496 -2.154 -1.100; Br 2.416 0.174 -0.500; Br 0.297 2.877 0.997; Br -0.660 -0.505 2.326; S -1.568 1.411 -1.387; H -0.620 2.601 -0.188; H -0.666 1.442 -2.388"}}, "rates": {"method": "Transition-state theory for this one path, with no tunnelling or recrossing, for a free precursor molecule in 100 Pa of the co-reactant. It's capped where the step or its reverse would outrun the collisions of hard spheres 5 Å across. Where the two bind by over about 90 kJ/mol, most of the precursor can be held as their complex, and reacts more slowly than this. It's the forward rate alone, in the high-pressure limit, so a small molecule at a reactor's pressure can be far slower, and a surface far faster. The rates aren't checked against measurements, and an error of 10 kJ/mol changes one 8-fold at 300 °C. The methods share their entropies, whose error can be tenfold too, and isn't in the spread.", "200 °C": {"log10_of_the_rate_per_s": {"ωB97M-V": -4.4, "PBE0-D3(BJ)": -2.7, "r²SCAN-D4": -2.9, "ωB97M(2)": -4.7, "CCSD(T)": -4.4}, "spread_across_methods_in_powers_of_ten": 2.0, "in_ωB97M-V": {"set_by": "the saddle", "ΔH_kJ_per_mol": 69, "log10_of_the_prefactor_of_exp(−ΔH/RT)_per_s": 3.2}}, "300 °C": {"log10_of_the_rate_per_s": {"ωB97M-V": -3.0, "PBE0-D3(BJ)": -1.6, "r²SCAN-D4": -1.8, "ωB97M(2)": -3.3, "CCSD(T)": -3.1}, "spread_across_methods_in_powers_of_ten": 1.7, "in_ωB97M-V": {"set_by": "the saddle", "ΔH_kJ_per_mol": 70, "log10_of_the_prefactor_of_exp(−ΔH/RT)_per_s": 3.4}}, "400 °C": {"log10_of_the_rate_per_s": {"ωB97M-V": -2.0, "PBE0-D3(BJ)": -0.8, "r²SCAN-D4": -1.0, "ωB97M(2)": -2.3, "CCSD(T)": -2.1}, "spread_across_methods_in_powers_of_ten": 1.4, "in_ωB97M-V": {"set_by": "the saddle", "ΔH_kJ_per_mol": 71, "log10_of_the_prefactor_of_exp(−ΔH/RT)_per_s": 3.5}}}, "species": [{"species": "ZrBr4", "name": "zirconium tetrabromide", "formula": "Br4Zr", "spin": "singlet", "starts_relaxed": {"by the learned potential": 16, "by DFT, until clearly higher": 3}, "in_PBE0-D3(BJ)": {"bonds_to_the_centre": [{"ligand": "Br", "count": 4, "distances_Å": {"Zr–Br": 2.463}, "bond_order": 1.11, "relaxed_force_constant_N_per_m": 212, "ligand's_intrinsic_charge_e": -0.27}], "angles_degrees": {"Br–Zr–Br": [109, 110]}, "centre's_charge_e": {"intrinsic": 1.09, "Bader": 2.21}, "dipole_moment_D": 0.0, "highest_filled_level_eV": -8.85, "orbital_gap_eV": 6.05, "zero_point_energy_kJ_per_mol": 9.1, "entropy_at_298_K_J_per_mol_K": 397, "strongest_harmonic_infrared_bands_[cm⁻¹,km/mol]": [[317, 210]], "atoms_Å": "Zr 0.000 0.000 0.000; Br -1.632 -1.156 -1.437; Br 2.206 -0.006 -1.094; Br -0.729 2.323 0.368; Br 0.158 -1.164 2.164"}}, {"species": "H2S", "name": "hydrogen sulfide", "formula": "H2S", "smiles": "S", "spin": "singlet"}, {"species": "ZrBr3(SH)", "name": "tribromo(sulfanyl)zirconium", "formula": "HBr3SZr", "spin": "singlet", "starts_relaxed": {"by the learned potential": 24, "by DFT, until clearly higher": 3}, "in_PBE0-D3(BJ)": {"bonds_to_the_centre": [{"ligand": "Br", "count": 3, "distances_Å": {"Zr–Br": 2.472}, "bond_order": 1.08, "relaxed_force_constant_N_per_m": 205, "ligand's_intrinsic_charge_e": -0.29}, {"ligand": "SH", "count": 1, "distances_Å": {"Zr–S": 2.407}, "bond_order": 1.14, "relaxed_force_constant_N_per_m": 206, "ligand's_intrinsic_charge_e": -0.24}], "angles_degrees": {"Br–Zr–Br": [109, 112], "Br–Zr–S": [105, 109]}, "centre's_charge_e": {"intrinsic": 1.09, "Bader": 2.19}, "dipole_moment_D": 0.53, "highest_filled_level_eV": -8.15, "orbital_gap_eV": 5.3, "zero_point_energy_kJ_per_mol": 29.2, "entropy_at_298_K_J_per_mol_K": 428, "strongest_harmonic_infrared_bands_[cm⁻¹,km/mol]": [[118, 18], [315, 142], [378, 49], [493, 26], [2662, 9]], "atoms_Å": "Zr 0.000 0.000 0.000; Br 0.039 -2.149 -1.221; Br -2.245 1.011 0.038; Br 0.901 -0.362 2.273; S 1.396 1.584 -1.155; H 2.451 0.755 -1.005"}}, {"species": "HBr", "name": "hydrogen bromide", "formula": "HBr", "smiles": "Br", "spin": "singlet"}], "run_times": ["search over shapes, conformers and spins, with the learned potential OrbMol-v2, 4 runs (2 to 6 atoms): 10 to 31 s each on 4 vCPUs (AMD EPYC).", "PBE0-D3(BJ) relaxations and vibrations, in the DFT code (5 atoms): 418 s on 8 vCPUs (AMD EPYC).", "single points in four functionals, with PBE0's charges and bond orders, in the DFT code, 2 runs (5 to 8 atoms): 113 to 159 s each on 8 vCPUs (AMD EPYC).", "PBE0-D3(BJ) relaxations and vibrations, in the DFT code, 3 runs (2 to 6 atoms): 6 to 1,135 s each on 4 vCPUs (AMD EPYC).", "single points in four functionals, with PBE0's charges and bond orders, in the DFT code, 3 runs (2 to 6 atoms): 10 to 219 s each on 4 vCPUs (AMD EPYC).", "PBE0 single points without and with spin–orbit coupling, in the DFT code, 5 runs (2 to 8 atoms): 3 to 52 s each on 4 vCPUs (AMD EPYC).", "CCSD(T) in a triple-zeta basis, and MP2 in a quadruple-zeta one, in the DFT code, 3 runs (5 to 8 atoms): 106 to 351 s each on 16 vCPUs (AMD EPYC).", "CCSD(T) in a triple-zeta basis, and MP2 in a quadruple-zeta one, in the DFT code, 2 runs (2 to 3 atoms): 3 to 7 s each on 4 vCPUs (AMD EPYC).", "search for the saddle point, with the learned potential OrbMol-v2 (8 atoms): 101 s on 4 vCPUs (AMD EPYC).", "PBE0-D3(BJ) saddle search and vibrations, in the DFT code (8 atoms): 1,339 s on 8 vCPUs (AMD EPYC)."]}